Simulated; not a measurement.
{"formula": "ZnSb2O4", "space_group": "P4_2/mbc", "property": "point defect", "of": {"defect": "Te on Sb's site"}, "method": {"name": "r²SCAN supercell at one k-point, searched from several starting structures in PBEsol, relaxed in VASP, given its energies by single points in our DFT code, corrected for its size, and set against HSE06's band edges", "program": "VASP 6.6.1 for the supercells' structures, with our DFT code for their energies, our DFT code for the band edges and the permittivity, and pydefect 0.10.1 for the correction", "known_error": "Twenty donors' levels were 0.15 eV from measured ones on average, but the seven deeper than 0.1 eV were 0.4 off and the worst 1.4; formation energies were 0.5 eV off for Schottky and Frenkel pairs, nearly all in halides, and a like calculation of neutral oxygen vacancies was 0.8 eV off. All those tests but the oxygen vacancies' had VASP's energies for the supercells, and not our DFT code's. The cells weren't relaxed again in our DFT code, which would usually change the energies only slightly. A capture's relaxation and emission peak are more sensitive to that."}, "notes": ["Charges from +1 to −3 were calculated, in a supercell of 56 atoms whose images lie 10.4 Å apart. There, at one mean-value k-point, away from Γ, VASP relaxed 17 defect structures with PBEsol, and then, with r²SCAN, the best at each charge that the defect held. A relaxation stops, often at its first step in the second functional, once it is predicted to gain under 4 meV more in the first or 8 meV in the second, and that gain is counted. One that runs out of steps may have up to 50 meV left. The size correction (after Kumagai and Oba) uses a static permittivity of 10.3 to 11.8 by axis.", "The remaining notes are on the crystal's structure and ground state.", "The gap in r²SCAN is typically 20 to 30% too narrow, by our tests."], "caution": "Some of these results are doubtful; see the notes after them.", "values": {"host_band_gap_eV": 3.63, "stable_charges": [1, -1, -3], "further_charges_may_be_stable": true, "transition_levels": [{"charges": "+1/-1", "above_valence_band_eV": 2.72, "below_conduction_band_eV": 0.91}, {"charges": "-1/-3", "above_valence_band_eV": 3.11, "below_conduction_band_eV": 0.51}], "formation_energy_with_fermi_level_at_valence_band_top_eV": {"+1": -0.7, "0": 2.01, "-1": 4.73, "-2": 8.2, "-3": 10.95}, "formation_energy_with_fermi_level_in_mid_gap_eV": 1.11, "growth_for_these_energies": {"favours_the_defect": "most", "chemical_potentials_from_elements_at_0_K_eV": {"Te": 0.0, "Sb": -0.47}, "in_equilibrium_with": ["elemental Te", "solid Zn₇Sb₂O₁₂", "solid ZnSb₂O₆ from the Materials Project"]}, "capture_of_a_carrier": {"charge_before": -1, "captures": "hole", "zero_phonon_line_eV": 2.72, "relaxation_energy_eV": 0.99, "mean_phonon_energy_meV": 35, "huang_rhys_factor": 28.3, "classical_barrier_to_nonradiative_capture_eV": 0.76, "emission_peak_if_radiative_eV": 1.73, "emission_width_at_300_K_eV": 0.57}}, "structure": {"cell": {"a": 8.559, "c": 5.949}, "sites": [["Zn", "4d", 0, 0.5, 0.25], ["Sb", "8h", 0.1633, 0.1782, 0], ["O", "8g", 0.1806, 0.6806, 0.25], ["O", "8h", 0.138, 0.4043, 0]], "relaxed_in": "r²SCAN", "starting_structure": "a measured one from the Crystallography Open Database"}, "ground_state": {"method": "r²SCAN", "program": "our DFT code", "energy_above_hull_meV_per_atom": 0, "magnetic_order": "none"}, "notes_on_the_results": {"notes": ["Aligned by the mean electrostatic potential, HSE06's valence-band top lies 0.43 eV below r²SCAN's, and its conduction-band bottom 0.18 eV above r²SCAN's, whose gap is 3.02 eV with the supercell's settings. These values leave out spin–orbit coupling, which hardly changes the ground state's gap. Unless it is said below, a deep level stays put while those edges move, so its depth changes by that edge's shift.", "The formation energies and levels are from single points in our DFT code with r²SCAN, at the same k-point, on the structures that VASP relaxed: the perfect cell's and the defect's at charges of +1, 0, −1, −2 and −3. The elements' energies are our DFT code's too, as the chemical potentials are. The structures, the spins, the orbitals that decide which states count and the relaxation that follows a capture are VASP's. So are r²SCAN's own gap and band edges above, and the energy by which the perfect crystal traps a carrier, which therefore compares only roughly with the energies here.", "The level (+1/−1) takes more than one electron at once, but there the charge 0 lies 0.00 eV higher, so near that a negative U isn't shown. The level (−1/−3) takes more than one electron at once (negative U), and there the charge −2 lies 0.36 eV higher.", "At a charge of +1, it has 3 O at 1.87 to 1.91 Å, where Sb had 3 O at 1.95 to 2.00 Å. At a charge of −1, it has 2 O at 1.93 to 2.00 Å, where Sb had 3 O at 1.95 to 2.00 Å (of which 1 O is now 2.81 Å away), and lies 0.4 Å off the site. At a charge of −3, it has 1 O at 2.16 Å, where Sb had 3 O at 1.95 to 2.00 Å (of which 2 O are now 3.06 to 3.58 Å away), and lies 1.5 Å off the site, and 3 O atoms have moved 0.6 to 0.8 Å off their sites.", "At a charge of −1 the defect can capture a hole from the valence-band top, which frees 2.72 eV. The atoms then move, and give 0.99 eV to phonons, so the emission peaks at 1.73 eV. Of that relaxation, 0.26 eV is the correction for the cell's size, mostly for the ions' polarisation beyond it. The motion and its forces are only those within the cell. By the forces that set off that motion, the phonons' mean energy is 35 meV, and so the Huang–Rhys factor is 28. That makes the band 0.44 eV wide at half its height in the cold, and 0.57 eV at 300 K. The two states' parabolas cross 0.76 eV up, which is the classical barrier to capture without light. Any error in HSE06's gap passes into these energies. This capture is at the level (0/−1), 2.72 eV above the valence-band top and 0.91 eV below the conduction-band bottom. That isn't among the levels above, since the state at a charge of 0 misses being stable by 0.00 eV where it comes nearest. In that state, with one unpaired electron and 50% of the atoms' spin on one Te, it has 3 O at 1.90 to 2.07 Å, where Sb had 3 O at 1.95 to 2.00 Å. Stiff modes rule the phonons' mean energy, so the Huang–Rhys factor is a lower bound. The hole is taken from its band's edge, though by this method it first traps itself in this crystal, by 0.32 eV, which would lower the zero-phonon line by as much. In our tests in GaN, this method's emission peaks were 0.15 to 0.9 eV too low.", "O₂ is taken as no richer than at 1000 K and 1 bar, and all else is at 0 K. With the Fermi level less than 0.70 eV above the valence-band top its energy is below zero, so it would form until it had pushed the Fermi level back.", "The size correction reaches 1.6 eV, so the energy at a charge of −3 is less sure. Only the nearest neighbours are listed, so longer bonds may be left out. HSE06 often makes so wide a gap too narrow, by a few tenths of an eV or, in the widest, by over 2 eV, so levels may lie further from one edge or both than is given, and one just inside the true gap may be missed. The edges' error also passes into the formation energies of charged states, and of those with a shallow or localised carrier.", "The remaining notes are on the crystal's structure and ground state.", "Learned potentials relaxed some other structures of this formula and put them higher, and DFT didn't calculate them, so one may still be lower."]}, "run_times": {"this_property": ["Our DFT code, r²SCAN single point (28 atoms, 24 k-points): 15 s on 4 vCPUs (AMD EPYC).", "Our DFT code, HSE06 single point with band energies (28 atoms, 16 k-points, bands at 2 k-points): 1.8 min on 16 vCPUs (AMD EPYC).", "Our DFT code, r²SCAN single point with band energies (28 atoms, 54 k-points, bands at 4 k-points): 21 s on 4 vCPUs (AMD EPYC).", "Our DFT code, r²SCAN DFPT Γ-point phonons, permittivity and Born charges with their ground state (28 atoms, 24 k-points, further k-points of its own for the field's response): 74 s on 16 vCPUs (AMD EPYC).", "pydefect, finite-size charge corrections, 21 runs: 2 to 4 s each on 4 vCPUs (AMD EPYC), summing to 45 s.", "Our DFT code, r²SCAN single point, 6 runs (56 atoms, 1 k-point): from 16 s to 54 s (charged cell) on 4 vCPUs (Intel Xeon), summing to 3.8 min.", "Its runs, timed or not, include those on the perfect crystal, and any on an element, but not those behind its hull of competing phases."]}}